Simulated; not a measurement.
{"formula": "In2O3", "space_group": "Pbca", "property": "effective masses", "method": {"name": "r²SCAN without spin–orbit coupling or phonons, as the bare bands' conductivity masses, averaged over each edge's carriers at 300 K", "program": "The DFT code and BoltzTraP2 26.3.1", "known_error": "We have no test on bands as narrow as its holes', whose masses depend strongly on the functional, and whose real carriers often hop as small polarons, while in our tests the electrons' masses of 12 semiconductors were 8% off HSE06's."}, "notes": ["A carrier's mass is the harmonic mean over directions.", "The distance to the next band is the least at one k-point, among the states within 0.1 eV of the edge.", "Coordinates of k are in the reciprocal axes of the conventional cell.", "The remaining notes are on the crystal's structure and ground state.", "A real form can lie above another if it is made at high pressure or temperature. DFT can also misrank two forms, as r²SCAN puts rutile above anatase, and hcp Co above bcc.", "The gap of an oxide of Zn, Cd, In or tetravalent Sn in r²SCAN is often half the real one."], "caution": "Some of these results are doubtful; see the notes after them.", "structure": {"cell": {"a": 5.515, "b": 5.701, "c": 15.948}, "sites": [["In", "8c", 0.0001, 0.2026, 0.0707], ["In", "8c", 0.0025, 0.2432, 0.8182], ["O", "8c", 0.141, 0.1218, 0.2018], ["O", "8c", 0.1468, 0.6588, 0.5523], ["O", "8c", 0.2058, 0.5246, 0.8753]], "relaxed_in": "r²SCAN", "starting_structure": "a calculated one from the Materials Project"}, "values": {"electron_mass_mₑ": 0.19, "electron_density_of_states_mass_mₑ": 0.19, "effective_density_of_conduction_states_at_300_K_per_cm3": 2e+18, "conduction_bottom_at": "Γ", "distance_to_the_next_conduction_band_eV": 1.31, "hole_mass_mₑ": 6.6, "hole_masses_by_direction_mₑ": {"along b": 5.0, "along a": 7.7, "along c": 8.1}, "hole_density_of_states_mass_mₑ": 21, "effective_density_of_valence_states_at_300_K_per_cm3": 2.5e+21, "valence_top_at": "near k = (0.19, 0.21, 0.17)", "distance_to_the_next_valence_band_eV": 0.0}, "measured": ["Measured on In2O3 (Ia-3): electron mass 0.3 m_e (density-of-states).", "Measured on In2O3 (Ia-3): electron mass 0.3 m_e (crystalline)."], "ground_state": {"method": "r²SCAN", "program": "dft", "energy_above_hull_meV_per_atom": 32, "magnetic_order": "none"}, "notes_on_the_results": {"notes": ["The valence band comes within 0.02 eV of its top at Γ too.", "A check of the slopes at some points suggests that the interpolation makes the holes about 11% too heavy.", "The remaining notes are on the crystal's structure and ground state.", "The crystal lies 32 meV per atom above another structure of this formula, a measured one (COD 2310009) in space group Ia-3."]}, "run_times": {"this_property": ["r²SCAN single point with band energies, 6 runs (40 atoms, 18 k-points): from 25 s (bands at 33 k-points) to 1.8 min (bands at 320 k-points) on 16 vCPUs (AMD EPYC), summing to 6.6 min.", "BoltzTraP2, band interpolation and Boltzmann transport (40 atoms, 19 bands, 527 irreducible k-points): 13 s on 4 vCPUs (AMD EPYC).", "Together these used 1.8 vCPU-hours."]}}